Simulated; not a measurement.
{"formula": "Ti4SnPN2", "space_group": "P-6m2", "property": "Bader charges", "method": {"name": "r²SCAN, with Bader's analysis of the density", "program": "our DFT code", "known_error": "In our tests on over 100 crystals, our DFT code's and VASP's mean charges of an element differed by 0.01 e in the median, and by about 0.3 e at most, in perchlorates, where our DFT code's match a calculation with all the electrons."}, "notes": ["Sites are numbered by element in the order of the structure's list, and are given only where an element's atoms differ by 0.05 e or more.", "A Bader charge is not an oxidation state: in a salt it's usually smaller, and in an alloy it also counts how the atoms share the space.", "Our own script averages the atoms' charges, and gives any maximum of the density on a bond between two like atoms of a non-metal or metalloid to those atoms.", "Electrons between the atoms, as in an electride, count as an atom's unless the density has a maximum there.", "The values leave out spin–orbit coupling."], "structure": {"cell": {"a": 3.138, "c": 12.43}, "sites": [["Ti", "2g", 0, 0, 0.3631], ["Ti", "2h", "1/3", "2/3", 0.1853], ["Sn", "1a", 0, 0, 0], ["P", "1d", "1/3", "2/3", 0.5], ["N", "2i", "2/3", "1/3", 0.2712]], "relaxed_in": "r²SCAN", "starting_structure": "a calculated one from the Open Quantum Materials Database"}, "values": {"mean_charges_e": {"Ti": 1.53, "Sn": -0.93, "P": -1.38, "N": -1.91}, "charges_of_unlike_sites_e": {"Ti1": 1.6, "Ti2": 1.46}, "mean_basin_volumes_Å3": {"Ti": 9.3, "Sn": 25.5, "P": 19.0, "N": 12.1}}, "ground_state": {"method": "r²SCAN", "program": "our DFT code", "energy_above_hull_meV_per_atom": 86, "magnetic_order": "none"}, "run_times": {"this_property": ["Our DFT code, r²SCAN single point with Bader charges (8 atoms, 1,024 k-points): 25 s on 4 vCPUs (AMD EPYC)."]}}